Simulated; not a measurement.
{"formula": "CsRbBeBr4", "space_group": "P2_1/m", "property": "refractive index and optical absorption", "method": {"name": "r²SCAN+rVV10 by independent particles, moved to HSE06's gap, without excitons, local fields, phonons or spin–orbit coupling", "program": "dft", "known_error": "In our tests on 54 crystals with direct gaps over 1.2 eV, it missed the refractive index measured below the gap by 3% on average, while Abbe numbers were about a quarter too high, and absorption near the edge was often only half the measured."}, "notes": ["The onsets rest on HSE06's gap, which is too narrow in such halides, and leave out excitons, which lower a real edge and so take back part of that error. In our tests on five, that gap lay from 1.5 eV under the measured edge of absorption to 0.3 above it.", "The remaining notes are on the crystal's structure and ground state.", "The gap of a halide in r²SCAN+rVV10 is typically 25 to 35% too narrow, by our tests."], "caution": "Some of these results are doubtful; see the notes after them.", "structure": {"cell": {"a": 6.754, "b": 7.289, "c": 10.069, "beta": 111.17}, "sites": [["Cs", "2e", 0.1415, 0.25, 0.3931], ["Rb", "2e", 0.2978, 0.25, 0.9725], ["Be", "2e", 0.6546, 0.25, 0.7755], ["Br", "2e", 0.8242, 0.25, 0.0118], ["Br", "2e", 0.8785, 0.25, 0.6643], ["Br", "4f", 0.4556, 0.0046, 0.7199]], "relaxed_in": "r²SCAN+rVV10", "starting_structure": "a calculated one from the Alexandria database"}, "values": {"refractive_index_at_long_wavelengths": 1.72, "electronic_permittivity": 2.97, "refractive_index_at_589_nm": 1.75, "birefringence_at_long_wavelengths": 0.004, "birefringence_at_589_nm": 0.004, "abbe_number": 41, "onset_of_direct_absorption_at_1_per_μm_eV": 6.11, "onset_above_band_gap_eV": 0.25, "onset_of_direct_absorption_at_10_per_μm_eV": 6.8, "direct_absorption_at_589_nm_per_μm": 0, "efficiency_of_an_ideal_solar_cell_0.5_μm_thick_by_direct_absorption_percent": 0.0}, "ground_state": {"method": "r²SCAN+rVV10", "program": "dft", "energy_above_hull_meV_per_atom": 0, "magnetic_order": "none"}, "notes_on_the_results": {"notes": ["Every transition is moved up by 0.56 eV, which makes the least direct gap 5.87 eV, as in HSE06. That is also its band gap, to within 0.02 eV.", "The transition across r²SCAN+rVV10's least direct gap, at Γ, is allowed: its Kane energy 2|p|²/m is 1.52 eV, as a mean over polarisations.", "Some polarisation reaches 1 per μm at 5.92 eV, and at 6.18 eV all of them do, a spread of 0.27 eV. The first polarisation lies along b and the last at 30° from c, 90° apart.", "Up to 13 eV, the mean ε₂, smoothed by 0.1 eV, has peaks of 4.4 at 8.0 eV and 5.0 at 9.5 eV.", "Spin–orbit coupling, which is left out, narrows the band gap by 0.06 eV, and may move the onsets by as much."]}, "run_times": {"this_property": ["HSE06 single point with band energies (14 atoms, 12 k-points, bands at 7 k-points): 23 s on 16 vCPUs (Intel Xeon).", "r²SCAN+rVV10 single point with independent-particle optics (14 atoms, 36 k-points, 128 bands, k·p interpolation between the k-points): 38 s on 4 vCPUs (AMD EPYC).", "r²SCAN+rVV10 single point with independent-particle optics (14 atoms, 36 k-points, 1 k-point for the optics, 44 empty bands): 49 s on 4 vCPUs (Intel Xeon).", "Together these used 12 vCPU-minutes."]}}